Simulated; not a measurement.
{"formula": "Mg3Rh2ZnIn3", "space_group": "P-62m", "property": "plasma frequency and Fermi velocity", "method": {"name": "r²SCAN", "program": "The DFT code and BoltzTraP2 26.3.1", "known_error": "In our tests on 28 metals, its plasma frequencies missed the measured ones by 13% in the median and were mostly too high, most of all in the magnets Fe and FeSn, at 1.7 and 2.6 times the measured."}, "notes": ["BoltzTraP2 interpolated the bands from 693 irreducible k-points. The sums over the Fermi surface are at 300 K, without spin–orbit coupling. The plasma frequency is Drude's, unscreened. All electrons are taken to have one mean free path λ, which isn't calculated. Correlations that make electrons heavier are left out."], "structure": {"cell": {"a": 7.723, "c": 3.19}, "sites": [["Mg", "3f", 0.384, 0, 0], ["Rh", "2d", "1/3", "2/3", 0.5], ["Zn", "1a", 0, 0, 0], ["In", "3g", 0.7024, 0, 0.5]], "relaxed_in": "r²SCAN", "starting_structure": "a calculated one from the Alexandria database"}, "values": {"plasma_frequency_eV": 4.82, "rms_fermi_velocity_1e5_m_per_s": 6.24, "resistivity_times_mean_free_path_1e-16_ohm_m2": 14.7, "lowest_plasma_frequency_eV": 4.57, "highest_plasma_frequency_eV": 4.93, "resistivity_times_mean_free_path_along_best_axis_1e-16_ohm_m2": 14.4, "resistivity_times_mean_free_path_along_worst_axis_1e-16_ohm_m2": 15.4}, "ground_state": {"method": "r²SCAN", "program": "dft", "energy_above_hull_meV_per_atom": 110, "magnetic_order": "none"}, "notes_on_the_results": {"notes": ["The plasma frequency is 4.93 eV in the ab plane and 4.57 along c, with a root mean square of 4.82. On their own k-mesh, these sums have 0.42 states per eV and atom at the Fermi level.", "The resistivity times λ is 14.4 × 10⁻¹⁶ Ω m² in the ab plane and 15.4 along c, with a harmonic mean of 14.7."]}, "run_times": {"this_property": ["r²SCAN single point with band energies, 2 runs (9 atoms, 300 k-points): 20 s (bands at 56 k-points) and 38 s (bands at 132 k-points) on 4 vCPUs (Intel Xeon).", "r²SCAN single point with band energies, 5 runs (9 atoms, 300 k-points): from 10 s (bands at 320 k-points) to 42 s (bands at 693 k-points) on 16 vCPUs, summing to 2.1 min.", "BoltzTraP2, band interpolation and Boltzmann transport, 4 runs (9 atoms): from 11 s (6 bands, 56 irreducible k-points) to 13 s (5 bands, 693 irreducible k-points) on 4 vCPUs (Intel Xeon), summing to 48 s.", "Together these used 41 vCPU-minutes."]}}